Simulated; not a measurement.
{"formula": "C10H16Cl4Se", "space_group": "C2/c", "property": "band gap", "method": {"name": "HSE06, without phonons or spin–orbit coupling, but for the values that name the coupling", "program": "dft", "known_error": "In our tests on crystals of molecules or rare-gas atoms, HSE06's gap was 2 to 4.6 eV narrower than our G₀W₀'s and 3.8 narrower than one measured band gap, though 0.3 above one edge of absorption."}, "notes": ["Coordinates of k are in the reciprocal axes of the conventional cell."], "values": {"band_gap_eV": 4.71, "gap_type": "indirect, but nearly direct", "valence_top_at": "Γ", "conduction_bottom_at": "zone-boundary point k = (1, 0, 0)", "least_direct_gap_eV": 4.73, "least_direct_gap_at": "Γ", "band_gap_with_spin_orbit_eV": 4.7}, "structure": {"cell": {"a": 20.424, "b": 5.931, "c": 14.697, "beta": 133.8}, "sites": [["C", "8f", 0.0558, 0.0413, 0.2063], ["C", "8f", 0.0918, 0.2547, 0.2886], ["C", "8f", 0.1048, 0.0374, 0.1606], ["C", "8f", 0.1502, 0.3748, 0.274], ["C", "8f", 0.1895, 0.1816, 0.2566], ["H", "8f", 0.0177, 0.0386, 0.3723], ["H", "8f", 0.0622, 0.1167, 0.0679], ["H", "8f", 0.0753, 0.1036, 0.7665], ["H", "8f", 0.1091, 0.4827, 0.1906], ["H", "8f", 0.1202, 0.1333, 0.6526], ["H", "8f", 0.1318, 0.2158, 0.3873], ["H", "8f", 0.2203, 0.2399, 0.2231], ["H", "8f", 0.2404, 0.0919, 0.3458], ["Se", "4e", 0, 0.4676, 0.25], ["Cl", "8f", 0.0745, 0.4827, 0.4661], ["Cl", "8f", 0.233, 0.4421, 0.905]], "relaxed_in": "r²SCAN+rVV10", "starting_structure": "a measured one from the Crystallography Open Database"}, "ground_state": {"method": "r²SCAN+rVV10", "program": "dft", "energy_above_hull_meV_per_atom": 85, "band_gap_eV": 3.86, "magnetic_order": "none"}, "notes_on_the_results": {"notes": ["The gap with spin–orbit coupling is HSE06's, less the 0.01 eV that the coupling takes from the gap in r²SCAN on this structure."]}, "run_times": {"this_property": ["HSE06 single point with band energies (62 atoms, 10 k-points, bands at 5 k-points): 65 s on 16 vCPUs (Intel Xeon).", "r²SCAN single point, 2 runs (62 atoms): 15 s (24 k-points) and 21 s (81 k-points) on 16 vCPUs (Intel Xeon).", "r²SCAN single point with band energies, 2 runs (62 atoms, 24 k-points): 13 s (bands at 32 k-points) and 21 s (bands at 60 k-points) on 16 vCPUs (AMD EPYC).", "r²SCAN+SOC single point with band energies (62 atoms, 24 k-points, with a search for the band edges over many further k-points): 38 s on 16 vCPUs (Intel Xeon).", "Together these used 46 vCPU-minutes.", "Of these, the runs added for a study of the band edges with spin–orbit coupling (methods run: r²SCAN, r²SCAN+SOC) used 29 vCPU-minutes.", "A calculation may also rest on runs that weren't added for it."]}}